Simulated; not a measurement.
{"formula": "Cu3Co3Te2O12", "space_group": "I2_13", "property": "a calculation that gave no result", "of": {"calculation": "magnetocrystalline anisotropy", "settings": {"functional": "r2SCAN", "self-consistent": false}}, "method": {"name": "magnetocrystalline anisotropy, for the crystal as relaxed in r²SCAN+U (U = 3 eV on Cu and 2.3 eV on Co)", "program": "dft"}, "notes": ["The remaining notes are on the crystal's structure and ground state.", "In our tests on ten oxides and oxychlorides of divalent Cu, the gap in r²SCAN with a U missed measured ones by 0.4 eV on average, and was from 1.0 too narrow to 0.4 too wide.", "r²SCAN+U can choose the wrong magnetic order, or give one to a crystal that really has none.", "Where Cu is beyond divalent, the gap and the moments can be false: r²SCAN with a U gave both to LaCuO₃, whose films are paramagnetic metals (Wang et al., arXiv:2504.07369, 2025)."], "structure": {"cell": {"a": 9.59}, "sites": [["Cu", "12b", 0.4697, 0, 0.25], ["Co", "12b", 0.9646, 0, 0.25], ["Te", "8a", 0.254, 0.254, 0.254], ["O", "24c", 0.1078, 0.3759, 0.8265], ["O", "24c", 0.114, 0.1288, 0.3328]], "relaxed_in": "r²SCAN+U (U = 3 eV on Cu and 2.3 eV on Co)", "starting_structure": "a calculated one from the Materials Project"}, "ground_state": {"method": "r²SCAN+U", "program": "dft", "energy_above_hull_meV_per_atom": 4, "magnetic_order": "ferrimagnetic"}, "notes_on_the_results": {"notes": ["The anisotropy is not settled, since the spins' response to spin–orbit coupling comes out unstable. An unstable response may be the method's fault, or the calculated collinear order may be no minimum."]}, "run_times": {"this_calculation": ["r²SCAN single point with force-theorem magnetic anisotropy, stopped by an error, 3 runs (40 atoms, 3×3×3 k-mesh, spin-polarised): 3.1 to 7.5 min each on 16 vCPUs, summing to 16 min."]}}